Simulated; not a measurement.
{"formula": "As2P", "space_group": "P1", "property": "band gap", "method": {"name": "HSE06, without phonons or spin–orbit coupling, but for the values that name the coupling", "program": "dft", "known_error": "In our tests on 150 semiconductors to which it gave 1 to 4 eV, HSE06 missed the measured gap by 0.3 eV on average, and was up to about 1 eV too narrow in ionic ones."}, "notes": ["HSE06's band edges were sought on its k-mesh, at points where the ground state's bands lie at or near their edges, and where its own levels pointed to a narrower gap. So a place that symmetry doesn't fix is usually taken from those bands, and is only rough.", "Coordinates of k are in the reciprocal axes of the conventional cell."], "structure": {"cell": {"a": 5.046, "b": 5.837, "c": 5.847, "alpha": 110.35, "beta": 106.21, "gamma": 107.22}, "sites": [["As", "1a", 0, 0, 0], ["As", "1a", 0.1992, 0.8985, 0.6466], ["As", "1a", 0.4364, 0.4371, 0.3532], ["As", "1a", 0.7426, 0.1939, 0.473], ["P", "1a", 0.2568, 0.5302, 0.6934], ["P", "1a", 0.7166, 0.2312, 0.879]], "relaxed_in": "r²SCAN", "starting_structure": "a calculated one from the Alexandria database"}, "values": {"band_gap_eV": 1.08, "gap_type": "indirect", "valence_top_at": "zone-boundary point k = (−0.5, 0.5, 0.5)", "conduction_bottom_at": "near k = (0.05, 0.23, 0.21)", "least_direct_gap_eV": 1.2, "least_direct_gap_at": "zone-boundary point k = (−0.5, 0.5, 0.5)", "band_gap_with_spin_orbit_eV": 1.05}, "ground_state": {"method": "r²SCAN", "program": "dft", "energy_above_hull_meV_per_atom": 65, "band_gap_eV": 0.76, "magnetic_order": "none"}, "notes_on_the_results": {"notes": ["The gap with spin–orbit coupling is HSE06's, less the 0.03 eV that the coupling takes from the gap in r²SCAN on this structure.", "The remaining notes are on the crystal's structure and ground state.", "Another structure of this formula, one from Alexandria in space group Cm, whose strongest bonds, judged by their lengths, form layers, lies 21 meV per atom below the crystal."]}, "run_times": {"this_property": ["HSE06 single point with band energies (6 atoms, 120 k-points, bands at 7 k-points): 24 s on 16 vCPUs (AMD EPYC).", "r²SCAN+SOC single point with band energies (6 atoms, 120 k-points, with a search for the band edges over many further k-points): 46 s on 16 vCPUs (Intel Xeon).", "Together these used 19 vCPU-minutes.", "Of these, the runs added for a study of the band edges with spin–orbit coupling (methods run: r²SCAN+SOC) used 12 vCPU-minutes.", "A calculation may also rest on runs that weren't added for it."]}}